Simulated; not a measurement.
{"material": "amorphous Zr₀.₇Si₀.₃O₁.₇₁N₀.₁₉ on GaN", "family": "amorphous insulators on GaN and silicon carbide", "design": {"channel": "GaN", "host": "Zr", "guest": "Si", "share": 0.3, "nitrogen": 0.1}, "what": "one periodic stack of amorphous Zr₀.₇Si₀.₃O₁.₇₁N₀.₁₉ and GaN(0001), with two interfaces", "formula": "Ga120Zr26H18N128O71Si11", "method": "Quenched from the melt with the learned potential PET-MAD, and partly relaxed in r²SCAN with the channel's inner planes held. The barriers use this stack's line-up, HSE06 edges for the channel, and dielectric-dependent PBE0 edges for the vibrating glass. The channel is two mirrored halves, whose backs are capped with hydrogen and face each other across a gap.", "check_against_measurements": {"summary": "Barriers for holes were compared with 18 photoemission values from three groups, mostly of simple oxides on GaN. A change of insulator within one group's values was 0.63 eV off, against 1.03 eV for predicting no change, but among the metal oxides alone it was hardly better than predicting no change. Barriers for electrons failed the same check (1.6 eV off, no better than no change), and oxynitrides, the interface's own dipole and the other properties are unchecked.", "properties": {"barrier for holes": {"bar": "missed, with an error in a change of 0.63 eV, where 0.5 was allowed and predicting no change gives 1.03", "least_change_taken_as_resolved": "0.65 eV"}}, "failed": {"barrier for electrons": "an error in a change of 1.63 eV, against a bar of 0.50 and 1.60 for predicting no change"}}, "known_limit": "Against 12 measured cases on GaN and SiC, ten of this method's conduction edges were within about 0.8 eV, as often high as low. MgO's was about 3 eV too low, and that of an oxide of Al and Ti 1.5 eV too high. So a change in the barrier for electrons between insulators was no better than predicting none.", "caveats": ["By our own rule, a cell is partly crystallised if its cations' strongest Bragg peak is over half a perfect crystal's. Glassy ones have 0.15 to 0.4 of it, and some lie between.", "The hybrid's gaps of these glasses can miss those of real films by about 2 eV either way. Silica's is 9.9 eV against a measured 8.9 (Afanas'ev and Stesmans, 2000), and MgO's barriers on GaN are 2.3 eV for holes and 0.1 for electrons, against a measured 1.2 and 2.8 (Supardan and colleagues, 2019)."], "against_photoemission": "This very pair wasn't compared. In the check's ZrO₂ on GaN, the insulator's conduction edge over the channel's valence edge is 0.32 eV below one group's measured value, and the barrier for holes is 0.75 eV above one group's measured value. Nitrogen moves the valence edge, and this design may miss by another amount.", "quench_ps": 13.8, "partly_crystallised": false, "strongest_bragg_peak_of_the_cations": 0.307, "barriers_ev": {"electrons": 1.832, "holes": 0.695}, "r2scan_gap_at_one_k_point_ev": 1.667, "largest_force_left_ev_angstrom": 0.656, "structure_from_learned_potential": {"lattice_angstrom": [[9.567, 5.524, 0.0], [-9.567, 5.524, 0.0], [0.0, 0.0, 44.899]], "sites_fractional": [["Ga", 0.9996, 0.5054, 0.6255], ["Ga", 0.1686, 0.8402, 0.625], ["Ga", 0.9975, 0.0063, 0.6257], ["Ga", 0.1694, 0.3347, 0.6241], ["Ga", 0.3366, 0.6701, 0.6229], ["Ga", 0.3332, 0.1682, 0.624], ["Ga", 0.501, 0.4962, 0.6265], ["Ga", 0.6635, 0.8371, 0.6258], ["Ga", 0.503, 0.0148, 0.6247], ["Ga", 0.6714, 0.3398, 0.619], ["Ga", 0.836, 0.6691, 0.6269], ["Ga", 0.8306, 0.17, 0.6267], ["N", 0.1695, 0.6717, 0.6111], ["N", 0.3318, 0.0024, 0.6095], ["N", 0.1649, 0.1678, 0.6103], ["N", 0.3381, 0.5033, 0.6106], ["N", 0.5009, 0.8412, 0.612], ["N", 0.4992, 0.3338, 0.6093], ["N", 0.6663, 0.6699, 0.6135], ["N", 0.8273, 0.0015, 0.6113], ["N", 0.6716, 0.1715, 0.6081], ["N", 0.8407, 0.5108, 0.6088], ["N", 0.9989, 0.8384, 0.6121], ["N", 0.0005, 0.3363, 0.6124], ["Ga", 0.1667, 0.6674, 0.5672], ["Ga", 0.3331, 0.0002, 0.5667], ["Ga", 0.1661, 0.1663, 0.5669], ["Ga", 0.3343, 0.5, 0.567], ["Ga", 0.5008, 0.8351, 0.5673], ["Ga", 0.499, 0.3331, 0.5663], ["Ga", 0.6668, 0.6669, 0.5681], ["Ga", 0.8324, 0.0006, 0.5675], ["Ga", 0.6676, 0.1664, 0.566], ["Ga", 0.8355, 0.5025, 0.5661], ["Ga", 0.9997, 0.834, 0.5679], ["Ga", 0.9992, 0.3333, 0.5679], ["N", 0.0, 0.5, 0.5528], ["N", 0.1667, 0.8333, 0.5528], ["N", 0.0, 0.0, 0.5528], ["N", 0.1667, 0.3333, 0.5528], ["N", 0.3333, 0.6667, 0.5528], ["N", 0.3333, 0.1667, 0.5528], ["N", 0.5, 0.5, 0.5528], ["N", 0.6667, 0.8333, 0.5528], ["N", 0.5, 0.0, 0.5528], ["N", 0.6667, 0.3333, 0.5528], ["N", 0.8333, 0.6667, 0.5528], ["N", 0.8333, 0.1667, 0.5528], ["Ga", 0.0, 0.5, 0.5092], ["Ga", 0.1667, 0.8333, 0.5092], ["Ga", 0.0, 0.0, 0.5092], ["Ga", 0.1667, 0.3333, 0.5092], ["Ga", 0.3333, 0.6667, 0.5092], ["Ga", 0.3333, 0.1667, 0.5092], ["Ga", 0.5, 0.5, 0.5092], ["Ga", 0.6667, 0.8333, 0.5092], ["Ga", 0.5, 0.0, 0.5092], ["Ga", 0.6667, 0.3333, 0.5092], ["Ga", 0.8333, 0.6667, 0.5092], ["Ga", 0.8333, 0.1667, 0.5092], ["N", 0.1667, 0.6667, 0.495], ["N", 0.3333, 1.0, 0.495], ["N", 0.1667, 0.1667, 0.495], ["N", 0.3333, 0.5, 0.495], ["N", 0.5, 0.8333, 0.495], ["N", 0.5, 0.3333, 0.495], ["N", 0.6667, 0.6667, 0.495], ["N", 0.8333, 1.0, 0.495], ["N", 0.6667, 0.1667, 0.495], ["N", 0.8333, 0.5, 0.495], ["N", 0.0, 0.8333, 0.495], ["N", 1.0, 0.3333, 0.495], ["Ga", 0.1667, 0.6667, 0.4514], ["Ga", 0.3333, 1.0, 0.4514], ["Ga", 0.1667, 0.1667, 0.4514], ["Ga", 0.3333, 0.5, 0.4514], ["Ga", 0.5, 0.8333, 0.4514], ["Ga", 0.5, 0.3333, 0.4514], ["Ga", 0.6667, 0.6667, 0.4514], ["Ga", 0.8333, 1.0, 0.4514], ["Ga", 0.6667, 0.1667, 0.4514], ["Ga", 0.8333, 0.5, 0.4514], ["Ga", 0.0, 0.8333, 0.4514], ["Ga", 1.0, 0.3333, 0.4514], ["N", 0.0, 0.5, 0.4371], ["N", 0.1667, 0.8333, 0.4371], ["N", 0.0, 0.0, 0.4371], ["N", 0.1667, 0.3333, 0.4371], ["N", 0.3333, 0.6667, 0.4371], ["N", 0.3333, 0.1667, 0.4371], ["N", 0.5, 0.5, 0.4371], ["N", 0.6667, 0.8333, 0.4371], ["N", 0.5, 0.0, 0.4371], ["N", 0.6667, 0.3333, 0.4371], ["N", 0.8333, 0.6667, 0.4371], ["N", 0.8333, 0.1667, 0.4371], ["Ga", 0.0, 0.5, 0.3935], ["Ga", 0.1667, 0.8333, 0.3935], ["Ga", 0.0, 0.0, 0.3935], ["Ga", 0.1667, 0.3333, 0.3935], ["Ga", 0.3333, 0.6667, 0.3935], ["Ga", 0.3333, 0.1667, 0.3935], ["Ga", 0.5, 0.5, 0.3935], ["Ga", 0.6667, 0.8333, 0.3935], ["Ga", 0.5, 0.0, 0.3935], ["Ga", 0.6667, 0.3333, 0.3935], ["Ga", 0.8333, 0.6667, 0.3935], ["Ga", 0.8333, 0.1667, 0.3935], ["N", 0.1667, 0.6667, 0.3793], ["N", 0.3333, 1.0, 0.3793], ["N", 0.1667, 0.1667, 0.3793], ["N", 0.3333, 0.5, 0.3793], ["N", 0.5, 0.8333, 0.3793], ["N", 0.5, 0.3333, 0.3793], ["N", 0.6667, 0.6667, 0.3793], ["N", 0.8333, 1.0, 0.3793], ["N", 0.6667, 0.1667, 0.3793], ["N", 0.8333, 0.5, 0.3793], ["N", 0.0, 0.8333, 0.3793], ["N", 1.0, 0.3333, 0.3793], ["H", 0.3333, 1.0, 0.3566], ["H", 0.1667, 0.1667, 0.3566], ["H", 0.3333, 0.5, 0.3566], ["H", 0.5, 0.8333, 0.3566], ["H", 0.6667, 0.6667, 0.3566], ["H", 0.6667, 0.1667, 0.3566], ["H", 0.8333, 0.5, 0.3566], ["H", 0.0, 0.8333, 0.3566], ["H", 1.0, 0.3333, 0.3566], ["Ga", 0.0025, 0.4982, 0.9995], ["Ga", 0.1663, 0.828, 0.0005], ["Ga", 0.9969, 0.9944, 0.9972], ["Ga", 0.164, 0.3332, 0.003], ["Ga", 0.3361, 0.6649, 0.9984], ["Ga", 0.3285, 0.1585, 0.0016], ["Ga", 0.4994, 0.4945, 0.003], ["Ga", 0.6683, 0.831, 0.0022], ["Ga", 0.4996, 0.9942, 0.9994], ["Ga", 0.665, 0.3291, 0.0016], ["Ga", 0.8333, 0.6631, 0.998], ["Ga", 0.8361, 0.162, 0.9997], ["N", 0.169, 0.6617, 0.0142], ["N", 0.3337, 0.9954, 0.0143], ["N", 0.1625, 0.1619, 0.0133], ["N", 0.3359, 0.4998, 0.0153], ["N", 0.5002, 0.8294, 0.0152], ["N", 0.4977, 0.3264, 0.0155], ["N", 0.6672, 0.6624, 0.014], ["N", 0.835, 0.9963, 0.0147], ["N", 0.6674, 0.1628, 0.013], ["N", 0.833, 0.4964, 0.0137], ["N", 0.9988, 0.8299, 0.0133], ["N", 0.9953, 0.331, 0.0155], ["Ga", 0.1673, 0.6656, 0.0575], ["Ga", 0.3337, 0.9989, 0.0578], ["Ga", 0.1654, 0.1652, 0.0576], ["Ga", 0.3338, 0.5012, 0.0583], ["Ga", 0.4995, 0.8325, 0.058], ["Ga", 0.4998, 0.3322, 0.0587], ["Ga", 0.6676, 0.6665, 0.0579], ["Ga", 0.8344, 0.0001, 0.0578], ["Ga", 0.667, 0.1656, 0.0573], ["Ga", 0.8339, 0.5001, 0.0574], ["Ga", 0.9996, 0.8331, 0.057], ["Ga", 0.9986, 0.3334, 0.0583], ["N", 0.0, 0.5, 0.0721], ["N", 0.1667, 0.8333, 0.0721], ["N", 0.0, 0.0, 0.0721], ["N", 0.1667, 0.3333, 0.0721], ["N", 0.3333, 0.6667, 0.0721], ["N", 0.3333, 0.1667, 0.0721], ["N", 0.5, 0.5, 0.0721], ["N", 0.6667, 0.8333, 0.0721], ["N", 0.5, 0.0, 0.0721], ["N", 0.6667, 0.3333, 0.0721], ["N", 0.8333, 0.6667, 0.0721], ["N", 0.8333, 0.1667, 0.0721], ["Ga", 0.0, 0.5, 0.1157], ["Ga", 0.1667, 0.8333, 0.1157], ["Ga", 0.0, 0.0, 0.1157], ["Ga", 0.1667, 0.3333, 0.1157], ["Ga", 0.3333, 0.6667, 0.1157], ["Ga", 0.3333, 0.1667, 0.1157], ["Ga", 0.5, 0.5, 0.1157], ["Ga", 0.6667, 0.8333, 0.1157], ["Ga", 0.5, 0.0, 0.1157], ["Ga", 0.6667, 0.3333, 0.1157], ["Ga", 0.8333, 0.6667, 0.1157], ["Ga", 0.8333, 0.1667, 0.1157], ["N", 0.1667, 0.6667, 0.1299], ["N", 0.3333, 1.0, 0.1299], ["N", 0.1667, 0.1667, 0.1299], ["N", 0.3333, 0.5, 0.1299], ["N", 0.5, 0.8333, 0.1299], ["N", 0.5, 0.3333, 0.1299], ["N", 0.6667, 0.6667, 0.1299], ["N", 0.8333, 1.0, 0.1299], ["N", 0.6667, 0.1667, 0.1299], ["N", 0.8333, 0.5, 0.1299], ["N", 0.0, 0.8333, 0.1299], ["N", 1.0, 0.3333, 0.1299], ["Ga", 0.1667, 0.6667, 0.1735], ["Ga", 0.3333, 1.0, 0.1735], ["Ga", 0.1667, 0.1667, 0.1735], ["Ga", 0.3333, 0.5, 0.1735], ["Ga", 0.5, 0.8333, 0.1735], ["Ga", 0.5, 0.3333, 0.1735], ["Ga", 0.6667, 0.6667, 0.1735], ["Ga", 0.8333, 1.0, 0.1735], ["Ga", 0.6667, 0.1667, 0.1735], ["Ga", 0.8333, 0.5, 0.1735], ["Ga", 0.0, 0.8333, 0.1735], ["Ga", 1.0, 0.3333, 0.1735], ["N", 0.0, 0.5, 0.1878], ["N", 0.1667, 0.8333, 0.1878], ["N", 0.0, 0.0, 0.1878], ["N", 0.1667, 0.3333, 0.1878], ["N", 0.3333, 0.6667, 0.1878], ["N", 0.3333, 0.1667, 0.1878], ["N", 0.5, 0.5, 0.1878], ["N", 0.6667, 0.8333, 0.1878], ["N", 0.5, 0.0, 0.1878], ["N", 0.6667, 0.3333, 0.1878], ["N", 0.8333, 0.6667, 0.1878], ["N", 0.8333, 0.1667, 0.1878], ["Ga", 0.0, 0.5, 0.2314], ["Ga", 0.1667, 0.8333, 0.2314], ["Ga", 0.0, 0.0, 0.2314], ["Ga", 0.1667, 0.3333, 0.2314], ["Ga", 0.3333, 0.6667, 0.2314], ["Ga", 0.3333, 0.1667, 0.2314], ["Ga", 0.5, 0.5, 0.2314], ["Ga", 0.6667, 0.8333, 0.2314], ["Ga", 0.5, 0.0, 0.2314], ["Ga", 0.6667, 0.3333, 0.2314], ["Ga", 0.8333, 0.6667, 0.2314], ["Ga", 0.8333, 0.1667, 0.2314], ["N", 0.1667, 0.6667, 0.2456], ["N", 0.3333, 1.0, 0.2456], ["N", 0.1667, 0.1667, 0.2456], ["N", 0.3333, 0.5, 0.2456], ["N", 0.5, 0.8333, 0.2456], ["N", 0.5, 0.3333, 0.2456], ["N", 0.6667, 0.6667, 0.2456], ["N", 0.8333, 1.0, 0.2456], ["N", 0.6667, 0.1667, 0.2456], ["N", 0.8333, 0.5, 0.2456], ["N", 0.0, 0.8333, 0.2456], ["N", 1.0, 0.3333, 0.2456], ["H", 0.3333, 1.0, 0.2684], ["H", 0.1667, 0.1667, 0.2684], ["H", 0.3333, 0.5, 0.2684], ["H", 0.5, 0.8333, 0.2684], ["H", 0.6667, 0.6667, 0.2684], ["H", 0.6667, 0.1667, 0.2684], ["H", 0.8333, 0.5, 0.2684], ["H", 0.0, 0.8333, 0.2684], ["H", 1.0, 0.3333, 0.2684], ["O", 0.858, 0.1072, 0.9022], ["O", 0.1871, 0.2741, 0.9197], ["O", 0.5278, 0.2416, 0.7685], ["Zr", 0.3177, 0.7854, 0.7426], ["Si", 0.2297, 0.8418, 0.8722], ["Zr", 0.1651, 0.6893, 0.9301], ["N", 0.251, 0.0718, 0.7837], ["O", 0.2356, 0.4067, 0.719], ["Zr", 0.5166, 0.5782, 0.7561], ["O", 0.4604, 0.3063, 0.8275], ["O", 0.0163, 0.0026, 0.8955], ["O", 0.5772, 0.9367, 0.8549], ["Si", 0.8396, 0.1454, 0.7616], ["Si", 0.5127, 0.0335, 0.8434], ["N", 0.7335, 0.8079, 0.8243], ["O", 0.3629, 0.3467, 0.7682], ["O", 0.7937, 0.1706, 0.6678], ["Zr", 0.3306, 0.6776, 0.8059], ["O", 0.7225, 0.4564, 0.8936], ["O", 0.4726, 0.4475, 0.961], ["O", 0.4524, 0.3032, 0.9134], ["O", 0.1643, 0.5019, 0.9153], ["O", 0.1756, 0.8579, 0.6665], ["N", 0.3222, 0.1586, 0.7233], ["Zr", 0.2359, 0.5263, 0.8708], ["O", 0.4139, 0.872, 0.6996], ["O", 0.8127, 0.634, 0.9578], ["Si", 0.4822, 0.3095, 0.9483], ["Si", 0.6923, 0.8541, 0.7895], ["Si", 0.4792, 0.7754, 0.69], ["O", 0.0339, 0.5357, 0.6668], ["O", 0.9538, 0.8689, 0.7114], ["O", 0.7112, 0.1734, 0.7626], ["Zr", 0.8368, 0.9454, 0.9263], ["N", 0.369, 0.6821, 0.9552], ["O", 0.8753, 0.1595, 0.96], ["Zr", 0.9042, 0.9813, 0.854], ["Zr", 0.1638, 0.3351, 0.7626], ["Zr", 0.1794, 0.509, 0.6884], ["N", 0.5834, 0.1748, 0.8663], ["O", 0.6348, 0.3327, 0.9587], ["O", 0.5264, 0.8113, 0.7914], ["Zr", 0.0051, 0.334, 0.8227], ["O", 0.805, 0.0178, 0.7849], ["Si", 0.3719, 0.2057, 0.7602], ["N", 0.0682, 0.9979, 0.8327], ["O", 0.3085, 0.1634, 0.6651], ["O", 0.6115, 0.5627, 0.7929], ["O", 0.9984, 0.5099, 0.9575], ["O", 0.9833, 0.9797, 0.956], ["N", 0.9712, 0.2975, 0.7768], ["O", 0.8348, 0.0843, 0.7277], ["O", 0.1726, 0.812, 0.9606], ["Zr", 0.3421, 0.3252, 0.6939], ["O", 0.3388, 0.935, 0.8455], ["O", 0.1761, 0.3131, 0.8107], ["O", 0.542, 0.0713, 0.8087], ["Zr", 0.2548, 0.1897, 0.8222], ["O", 0.1928, 0.8667, 0.7245], ["O", 0.6899, 0.7743, 0.7583], ["O", 0.3599, 0.6598, 0.6662], ["O", 0.5686, 0.8547, 0.912], ["O", 0.1513, 0.5454, 0.8297], ["Zr", 0.8251, 0.4942, 0.9329], ["O", 0.1991, 0.3556, 0.665], ["Zr", 0.1052, 0.9822, 0.745], ["Zr", 0.2134, 0.1091, 0.9087], ["Zr", 0.1001, 0.8557, 0.8086], ["Si", 0.6699, 0.2067, 0.6759], ["O", 0.8587, 0.566, 0.7207], ["O", 0.0856, 0.7565, 0.8532], ["O", 0.6654, 0.8397, 0.9602], ["O", 0.1495, 0.6226, 0.7191], ["Zr", 0.5705, 0.7648, 0.8721], ["Zr", 0.6927, 0.4682, 0.6959], ["O", 0.6351, 0.8375, 0.6744], ["O", 0.5137, 0.9699, 0.9593], ["O", 0.9853, 0.6313, 0.9049], ["O", 0.8603, 0.3344, 0.9124], ["Zr", 0.5272, 0.329, 0.8682], ["O", 0.8805, 0.6656, 0.8199], ["O", 0.3457, 0.1674, 0.96], ["O", 0.4549, 0.6961, 0.7218], ["O", 0.2338, 0.7722, 0.7863], ["O", 0.2965, 0.1851, 0.8695], ["O", 0.9945, 0.8308, 0.7731], ["O", 0.6726, 0.552, 0.8507], ["O", 0.5364, 0.4715, 0.7217], ["Zr", 0.0078, 0.2939, 0.9302], ["O", 0.6483, 0.2673, 0.7074], ["O", 0.4511, 0.982, 0.7532], ["O", 0.4209, 0.5672, 0.8954], ["O", 0.7674, 0.8229, 0.8862], ["O", 0.7174, 0.3591, 0.6587], ["Si", 0.5557, 0.113, 0.7736], ["O", 0.8415, 0.6481, 0.6679], ["Zr", 0.8784, 0.5762, 0.8621], ["Zr", 0.7846, 0.2177, 0.8756], ["Si", 0.72, 0.6451, 0.8195], ["O", 0.0848, 0.3356, 0.8669], ["O", 0.8626, 0.1412, 0.8419], ["Zr", 0.3416, 0.0204, 0.6909], ["O", 0.3173, 0.5646, 0.7704], ["O", 0.9588, 0.0328, 0.6644], ["O", 0.8754, 0.4001, 0.8488], ["O", 0.2681, 0.7265, 0.8854], ["O", 0.163, 0.3871, 0.9648], ["O", 0.2302, 0.9226, 0.902], ["O", 0.0765, 0.1445, 0.7469], ["Si", 0.5209, 0.8369, 0.9466], ["Zr", 0.0177, 0.7063, 0.6978], ["N", 0.5137, 0.0803, 0.6634], ["Zr", 0.8406, 0.9566, 0.6981], ["Zr", 0.3316, 0.4851, 0.9355], ["O", 0.4133, 0.639, 0.8429], ["O", 0.5086, 0.4559, 0.6667]]}, "structure_after_r2scan": {"lattice_angstrom": [[9.567, 5.524, 0.0], [-9.567, 5.524, 0.0], [0.0, 0.0, 44.899]], "sites_fractional": [["Ga", 0.002, 0.5059, 0.6256], ["Ga", 0.1722, 0.842, 0.6255], ["Ga", 0.0006, 0.0093, 0.6262], ["Ga", 0.1726, 0.3375, 0.6239], ["Ga", 0.3398, 0.6733, 0.6224], ["Ga", 0.3361, 0.1701, 0.6243], ["Ga", 0.5042, 0.499, 0.6259], ["Ga", 0.6655, 0.8396, 0.6277], ["Ga", 0.5057, 0.016, 0.6246], ["Ga", 0.6736, 0.3407, 0.6194], ["Ga", 0.8384, 0.6704, 0.6268], ["Ga", 0.8335, 0.1709, 0.6271], ["N", 0.1714, 0.6731, 0.611], ["N", 0.3344, 0.0045, 0.6096], ["N", 0.1682, 0.1701, 0.6102], ["N", 0.3412, 0.5063, 0.6101], ["N", 0.5042, 0.8434, 0.6115], ["N", 0.502, 0.3352, 0.6093], ["N", 0.6696, 0.6728, 0.6134], ["N", 0.8299, 0.0025, 0.6118], ["N", 0.6748, 0.1733, 0.6082], ["N", 0.8427, 0.5116, 0.6089], ["N", 0.0023, 0.8409, 0.6124], ["N", 0.0027, 0.337, 0.6122], ["Ga", 0.1668, 0.6677, 0.5673], ["Ga", 0.3333, 0.0004, 0.5669], ["Ga", 0.1665, 0.1665, 0.5671], ["Ga", 0.3346, 0.5003, 0.5669], ["Ga", 0.5017, 0.8356, 0.5674], ["Ga", 0.4992, 0.3331, 0.5664], ["Ga", 0.6674, 0.6679, 0.5684], ["Ga", 0.8323, 0.0004, 0.568], ["Ga", 0.668, 0.1666, 0.5661], ["Ga", 0.8358, 0.5027, 0.5663], ["Ga", 0.0001, 0.8344, 0.5682], ["Ga", 0.9993, 0.3333, 0.568], ["N", 0.0, 0.5, 0.5528], ["N", 0.1667, 0.8333, 0.5528], ["N", 0.0, 0.0, 0.5528], ["N", 0.1667, 0.3333, 0.5528], ["N", 0.3333, 0.6667, 0.5528], ["N", 0.3333, 0.1667, 0.5528], ["N", 0.5, 0.5, 0.5528], ["N", 0.6667, 0.8333, 0.5528], ["N", 0.5, 0.0, 0.5528], ["N", 0.6667, 0.3333, 0.5528], ["N", 0.8333, 0.6667, 0.5528], ["N", 0.8333, 0.1667, 0.5528], ["Ga", 0.0, 0.5, 0.5092], ["Ga", 0.1667, 0.8333, 0.5092], ["Ga", 0.0, 0.0, 0.5092], ["Ga", 0.1667, 0.3333, 0.5092], ["Ga", 0.3333, 0.6667, 0.5092], ["Ga", 0.3333, 0.1667, 0.5092], ["Ga", 0.5, 0.5, 0.5092], ["Ga", 0.6667, 0.8333, 0.5092], ["Ga", 0.5, 0.0, 0.5092], ["Ga", 0.6667, 0.3333, 0.5092], ["Ga", 0.8333, 0.6667, 0.5092], ["Ga", 0.8333, 0.1667, 0.5092], ["N", 0.1667, 0.6667, 0.495], ["N", 0.3333, 1.0, 0.495], ["N", 0.1667, 0.1667, 0.495], ["N", 0.3333, 0.5, 0.495], ["N", 0.5, 0.8333, 0.495], ["N", 0.5, 0.3333, 0.495], ["N", 0.6667, 0.6667, 0.495], ["N", 0.8333, 1.0, 0.495], ["N", 0.6667, 0.1667, 0.495], ["N", 0.8333, 0.5, 0.495], ["N", 0.0, 0.8333, 0.495], ["N", 1.0, 0.3333, 0.495], ["Ga", 0.1667, 0.6667, 0.4514], ["Ga", 0.3333, 1.0, 0.4514], ["Ga", 0.1667, 0.1667, 0.4514], ["Ga", 0.3333, 0.5, 0.4514], ["Ga", 0.5, 0.8333, 0.4514], ["Ga", 0.5, 0.3333, 0.4514], ["Ga", 0.6667, 0.6667, 0.4514], ["Ga", 0.8333, 1.0, 0.4514], ["Ga", 0.6667, 0.1667, 0.4514], ["Ga", 0.8333, 0.5, 0.4514], ["Ga", 0.0, 0.8333, 0.4514], ["Ga", 1.0, 0.3333, 0.4514], ["N", 0.0, 0.5, 0.4371], ["N", 0.1667, 0.8333, 0.4371], ["N", 0.0, 0.0, 0.4371], ["N", 0.1667, 0.3333, 0.4371], ["N", 0.3333, 0.6667, 0.4371], ["N", 0.3333, 0.1667, 0.4371], ["N", 0.5, 0.5, 0.4371], ["N", 0.6667, 0.8333, 0.4371], ["N", 0.5, 0.0, 0.4371], ["N", 0.6667, 0.3333, 0.4371], ["N", 0.8333, 0.6667, 0.4371], ["N", 0.8333, 0.1667, 0.4371], ["Ga", 0.0, 0.5, 0.3935], ["Ga", 0.1667, 0.8333, 0.3935], ["Ga", 0.0, 0.0, 0.3935], ["Ga", 0.1667, 0.3333, 0.3935], ["Ga", 0.3333, 0.6667, 0.3935], ["Ga", 0.3333, 0.1667, 0.3935], ["Ga", 0.5, 0.5, 0.3935], ["Ga", 0.6667, 0.8333, 0.3935], ["Ga", 0.5, 0.0, 0.3935], ["Ga", 0.6667, 0.3333, 0.3935], ["Ga", 0.8333, 0.6667, 0.3935], ["Ga", 0.8333, 0.1667, 0.3935], ["N", 0.1667, 0.6667, 0.3793], ["N", 0.3333, 1.0, 0.3793], ["N", 0.1667, 0.1667, 0.3793], ["N", 0.3333, 0.5, 0.3793], ["N", 0.5, 0.8333, 0.3793], ["N", 0.5, 0.3333, 0.3793], ["N", 0.6667, 0.6667, 0.3793], ["N", 0.8333, 1.0, 0.3793], ["N", 0.6667, 0.1667, 0.3793], ["N", 0.8333, 0.5, 0.3793], ["N", 0.0, 0.8333, 0.3793], ["N", 1.0, 0.3333, 0.3793], ["H", 0.3333, 1.0, 0.3566], ["H", 0.1667, 0.1667, 0.3566], ["H", 0.3333, 0.5, 0.3566], ["H", 0.5, 0.8333, 0.3566], ["H", 0.6667, 0.6667, 0.3566], ["H", 0.6667, 0.1667, 0.3566], ["H", 0.8333, 0.5, 0.3566], ["H", 0.0, 0.8333, 0.3566], ["H", 1.0, 0.3333, 0.3566], ["Ga", 0.9995, 0.4946, 0.9992], ["Ga", 0.163, 0.8243, 0.9998], ["Ga", 0.9939, 0.9926, 0.9966], ["Ga", 0.1625, 0.3325, 0.0027], ["Ga", 0.3326, 0.661, 0.9974], ["Ga", 0.3257, 0.1562, 0.0013], ["Ga", 0.4962, 0.4938, 0.0037], ["Ga", 0.6653, 0.8287, 0.002], ["Ga", 0.4964, 0.991, 0.9993], ["Ga", 0.6616, 0.3273, 0.0013], ["Ga", 0.8312, 0.6614, 0.9978], ["Ga", 0.832, 0.1589, 0.0006], ["N", 0.1662, 0.6585, 0.0139], ["N", 0.3306, 0.9928, 0.0139], ["N", 0.1602, 0.1604, 0.013], ["N", 0.3328, 0.4986, 0.0155], ["N", 0.4971, 0.8263, 0.015], ["N", 0.4949, 0.3246, 0.0155], ["N", 0.6657, 0.661, 0.0141], ["N", 0.8324, 0.9933, 0.0148], ["N", 0.6633, 0.1608, 0.0131], ["N", 0.8308, 0.494, 0.0134], ["N", 0.997, 0.8287, 0.0129], ["N", 0.9934, 0.3286, 0.0155], ["Ga", 0.1672, 0.6653, 0.0573], ["Ga", 0.3332, 0.9986, 0.0576], ["Ga", 0.1649, 0.1651, 0.0574], ["Ga", 0.3333, 0.5013, 0.0583], ["Ga", 0.4989, 0.8319, 0.0578], ["Ga", 0.4994, 0.3319, 0.0586], ["Ga", 0.6676, 0.6666, 0.0579], ["Ga", 0.8341, 0.9994, 0.0578], ["Ga", 0.6662, 0.1655, 0.0574], ["Ga", 0.8338, 0.4999, 0.0573], ["Ga", 0.9994, 0.8331, 0.0568], ["Ga", 0.9987, 0.3335, 0.0582], ["N", 0.0, 0.5, 0.0721], ["N", 0.1667, 0.8333, 0.0721], ["N", 0.0, 0.0, 0.0721], ["N", 0.1667, 0.3333, 0.0721], ["N", 0.3333, 0.6667, 0.0721], ["N", 0.3333, 0.1667, 0.0721], ["N", 0.5, 0.5, 0.0721], ["N", 0.6667, 0.8333, 0.0721], ["N", 0.5, 0.0, 0.0721], ["N", 0.6667, 0.3333, 0.0721], ["N", 0.8333, 0.6667, 0.0721], ["N", 0.8333, 0.1667, 0.0721], ["Ga", 0.0, 0.5, 0.1157], ["Ga", 0.1667, 0.8333, 0.1157], ["Ga", 0.0, 0.0, 0.1157], ["Ga", 0.1667, 0.3333, 0.1157], ["Ga", 0.3333, 0.6667, 0.1157], ["Ga", 0.3333, 0.1667, 0.1157], ["Ga", 0.5, 0.5, 0.1157], ["Ga", 0.6667, 0.8333, 0.1157], ["Ga", 0.5, 0.0, 0.1157], ["Ga", 0.6667, 0.3333, 0.1157], ["Ga", 0.8333, 0.6667, 0.1157], ["Ga", 0.8333, 0.1667, 0.1157], ["N", 0.1667, 0.6667, 0.1299], ["N", 0.3333, 1.0, 0.1299], ["N", 0.1667, 0.1667, 0.1299], ["N", 0.3333, 0.5, 0.1299], ["N", 0.5, 0.8333, 0.1299], ["N", 0.5, 0.3333, 0.1299], ["N", 0.6667, 0.6667, 0.1299], ["N", 0.8333, 1.0, 0.1299], ["N", 0.6667, 0.1667, 0.1299], ["N", 0.8333, 0.5, 0.1299], ["N", 0.0, 0.8333, 0.1299], ["N", 1.0, 0.3333, 0.1299], ["Ga", 0.1667, 0.6667, 0.1735], ["Ga", 0.3333, 1.0, 0.1735], ["Ga", 0.1667, 0.1667, 0.1735], ["Ga", 0.3333, 0.5, 0.1735], ["Ga", 0.5, 0.8333, 0.1735], ["Ga", 0.5, 0.3333, 0.1735], ["Ga", 0.6667, 0.6667, 0.1735], ["Ga", 0.8333, 1.0, 0.1735], ["Ga", 0.6667, 0.1667, 0.1735], ["Ga", 0.8333, 0.5, 0.1735], ["Ga", 0.0, 0.8333, 0.1735], ["Ga", 1.0, 0.3333, 0.1735], ["N", 0.0, 0.5, 0.1878], ["N", 0.1667, 0.8333, 0.1878], ["N", 0.0, 0.0, 0.1878], ["N", 0.1667, 0.3333, 0.1878], ["N", 0.3333, 0.6667, 0.1878], ["N", 0.3333, 0.1667, 0.1878], ["N", 0.5, 0.5, 0.1878], ["N", 0.6667, 0.8333, 0.1878], ["N", 0.5, 0.0, 0.1878], ["N", 0.6667, 0.3333, 0.1878], ["N", 0.8333, 0.6667, 0.1878], ["N", 0.8333, 0.1667, 0.1878], ["Ga", 0.0, 0.5, 0.2314], ["Ga", 0.1667, 0.8333, 0.2314], ["Ga", 0.0, 0.0, 0.2314], ["Ga", 0.1667, 0.3333, 0.2314], ["Ga", 0.3333, 0.6667, 0.2314], ["Ga", 0.3333, 0.1667, 0.2314], ["Ga", 0.5, 0.5, 0.2314], ["Ga", 0.6667, 0.8333, 0.2314], ["Ga", 0.5, 0.0, 0.2314], ["Ga", 0.6667, 0.3333, 0.2314], ["Ga", 0.8333, 0.6667, 0.2314], ["Ga", 0.8333, 0.1667, 0.2314], ["N", 0.1667, 0.6667, 0.2456], ["N", 0.3333, 1.0, 0.2456], ["N", 0.1667, 0.1667, 0.2456], ["N", 0.3333, 0.5, 0.2456], ["N", 0.5, 0.8333, 0.2456], ["N", 0.5, 0.3333, 0.2456], ["N", 0.6667, 0.6667, 0.2456], ["N", 0.8333, 1.0, 0.2456], ["N", 0.6667, 0.1667, 0.2456], ["N", 0.8333, 0.5, 0.2456], ["N", 0.0, 0.8333, 0.2456], ["N", 1.0, 0.3333, 0.2456], ["H", 0.3333, 1.0, 0.2684], ["H", 0.1667, 0.1667, 0.2684], ["H", 0.3333, 0.5, 0.2684], ["H", 0.5, 0.8333, 0.2684], ["H", 0.6667, 0.6667, 0.2684], ["H", 0.6667, 0.1667, 0.2684], ["H", 0.8333, 0.5, 0.2684], ["H", 0.0, 0.8333, 0.2684], ["H", 1.0, 0.3333, 0.2684], ["O", 0.8549, 0.1051, 0.902], ["O", 0.1669, 0.2601, 0.9194], ["O", 0.5156, 0.2514, 0.7716], ["Zr", 0.3306, 0.7893, 0.7432], ["Si", 0.2194, 0.8309, 0.8735], ["Zr", 0.1619, 0.6761, 0.93], ["N", 0.2264, 0.119, 0.7812], ["O", 0.2263, 0.4005, 0.718], ["Zr", 0.5183, 0.5903, 0.7539], ["O", 0.4322, 0.3246, 0.8301], ["O", 0.0025, 0.9874, 0.8953], ["O", 0.5816, 0.9558, 0.8557], ["Si", 0.8169, 0.1468, 0.762], ["Si", 0.4978, 0.0357, 0.844], ["N", 0.7178, 0.8083, 0.8252], ["O", 0.3701, 0.3768, 0.7619], ["O", 0.8006, 0.1762, 0.668], ["Zr", 0.3134, 0.6723, 0.8047], ["O", 0.7135, 0.4548, 0.8938], ["O", 0.4651, 0.4483, 0.9626], ["O", 0.4425, 0.3277, 0.9147], ["O", 0.1527, 0.4834, 0.9115], ["O", 0.1865, 0.8629, 0.6667], ["N", 0.3266, 0.1684, 0.7232], ["Zr", 0.2352, 0.5147, 0.8685], ["O", 0.4299, 0.8831, 0.7015], ["O", 0.8115, 0.6307, 0.9578], ["Si", 0.4767, 0.3139, 0.9487], ["Si", 0.6773, 0.8596, 0.7908], ["Si", 0.4892, 0.7858, 0.6884], ["O", 0.0392, 0.5344, 0.6664], ["O", 0.9579, 0.865, 0.7108], ["O", 0.7045, 0.1937, 0.769], ["Zr", 0.8266, 0.9404, 0.9259], ["N", 0.3594, 0.6705, 0.9537], ["O", 0.8608, 0.1521, 0.9609], ["Zr", 0.8935, 0.9786, 0.8543], ["Zr", 0.148, 0.2972, 0.7579], ["Zr", 0.1873, 0.518, 0.6884], ["N", 0.57, 0.1822, 0.8653], ["O", 0.6276, 0.3312, 0.9582], ["O", 0.5117, 0.8191, 0.7911], ["Zr", 0.0017, 0.3291, 0.8194], ["O", 0.7884, 0.0247, 0.7869], ["Si", 0.3701, 0.2295, 0.7596], ["N", 0.0552, 0.995, 0.832], ["O", 0.3167, 0.169, 0.6654], ["O", 0.6075, 0.5677, 0.7921], ["O", 0.992, 0.4933, 0.9566], ["O", 0.9797, 0.9799, 0.9553], ["N", 0.9688, 0.2898, 0.7731], ["O", 0.7929, 0.0804, 0.7287], ["O", 0.1617, 0.7964, 0.9602], ["Zr", 0.3496, 0.3336, 0.6927], ["O", 0.3274, 0.9287, 0.8474], ["O", 0.1798, 0.3338, 0.8031], ["O", 0.5125, 0.0679, 0.8092], ["Zr", 0.2286, 0.2066, 0.8268], ["O", 0.2011, 0.8741, 0.7243], ["O", 0.6868, 0.7873, 0.7597], ["O", 0.3634, 0.673, 0.665], ["O", 0.5625, 0.8554, 0.9122], ["O", 0.1379, 0.5376, 0.83], ["Zr", 0.8193, 0.49, 0.9324], ["O", 0.2122, 0.3675, 0.664], ["Zr", 0.1137, 0.9829, 0.7437], ["Zr", 0.194, 0.0915, 0.9103], ["Zr", 0.082, 0.8452, 0.8107], ["Si", 0.6737, 0.2076, 0.6763], ["O", 0.8699, 0.5647, 0.72], ["O", 0.0758, 0.7464, 0.854], ["O", 0.6578, 0.8335, 0.9601], ["O", 0.1642, 0.6384, 0.7182], ["Zr", 0.5595, 0.7696, 0.8717], ["Zr", 0.7019, 0.4729, 0.6958], ["O", 0.6412, 0.8454, 0.6717], ["O", 0.5019, 0.9595, 0.9594], ["O", 0.9795, 0.6189, 0.9045], ["O", 0.8427, 0.322, 0.9128], ["Zr", 0.5113, 0.3322, 0.8692], ["O", 0.8723, 0.6723, 0.8206], ["O", 0.3419, 0.1669, 0.9593], ["O", 0.4611, 0.6956, 0.7189], ["O", 0.2314, 0.7818, 0.787], ["O", 0.2886, 0.1696, 0.8724], ["O", 0.0054, 0.8306, 0.7722], ["O", 0.666, 0.5487, 0.8502], ["O", 0.5503, 0.4867, 0.7202], ["Zr", 0.9936, 0.2898, 0.9325], ["O", 0.6477, 0.2671, 0.7075], ["O", 0.4461, 0.997, 0.7524], ["O", 0.4174, 0.5656, 0.8939], ["O", 0.7533, 0.8193, 0.8859], ["O", 0.7202, 0.3598, 0.6588], ["Si", 0.5419, 0.1214, 0.775], ["O", 0.8491, 0.6492, 0.6675], ["Zr", 0.869, 0.5686, 0.8621], ["Zr", 0.766, 0.2081, 0.8755], ["Si", 0.7088, 0.6466, 0.8197], ["O", 0.14, 0.3169, 0.8556], ["O", 0.8676, 0.1506, 0.8432], ["Zr", 0.3534, 0.0283, 0.6921], ["O", 0.3169, 0.5882, 0.7663], ["O", 0.9739, 0.0485, 0.6647], ["O", 0.8753, 0.3943, 0.8503], ["O", 0.2643, 0.7199, 0.8859], ["O", 0.1605, 0.3838, 0.9643], ["O", 0.216, 0.9093, 0.9033], ["O", 0.0395, 0.1159, 0.7323], ["Si", 0.5115, 0.8282, 0.9465], ["Zr", 0.0249, 0.7135, 0.6979], ["N", 0.5187, 0.082, 0.6631], ["Zr", 0.8776, 0.993, 0.7022], ["Zr", 0.3221, 0.464, 0.9328], ["O", 0.4061, 0.6465, 0.8418], ["O", 0.5145, 0.4612, 0.6657]]}, "definitions": "The barrier for holes is the channel's valence edge less the insulator's, and that for electrons is the insulator's conduction edge less the channel's. By our own rule, the glass's valence edge passes over one filled level for every 20 anions, which in oxides usually puts it 0.2 to 0.7 eV under the highest, and with nitrogen can put it further. Its conduction edge passes over up to as many empty levels that are spread over fewer than ten atoms.", "run_times": ["r²SCAN and HSE06 on the channel's crystal (4 atoms): 11 s on 16 vCPUs (Intel Xeon).", "melt, quench and vibrations of the glass with PET-MAD, 6 runs (105 atoms): 953 to 1,936 s each on 4 vCPUs (AMD EPYC, Intel Xeon).", "r²SCAN relaxation of the glass in the DFT code, 6 runs (105 atoms): 197 to 907 s each on 16 vCPUs (AMD EPYC, Intel Xeon).", "levels of the glass in the DFT code, once with HSE06 and twice with dielectric-dependent PBE0, 6 runs (105 atoms): 199 to 550 s each on 16 vCPUs (AMD EPYC, Intel Xeon).", "melt and quench of the insulator on the channel with PET-MAD, 10 runs (284 atoms): 659 to 1,683 s each on 16 vCPUs (AMD EPYC, Intel Xeon).", "r²SCAN relaxation of the stack in the DFT code, 10 runs (374 atoms): 329 to 1,297 s each on 16 vCPUs (Intel Xeon)."]}